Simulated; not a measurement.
{"formula": "SrHgGeSe4", "space_group": "Ama2", "property": "infrared spectrum", "method": {"name": "r²SCAN+rVV10, from the harmonic vibrations at Γ and the Born charges, with the response to a field in r²SCAN", "program": "dft", "known_error": "In our tests of r²SCAN on 200 measured infrared and Raman lines of 41 crystals, half of the frequencies were within 1.6% and nine in ten within 7%, soft ones worst, but no intensity was compared with a measurement."}, "notes": ["By symmetry, the optical modes are 8A2, seen in Raman spectra alone; and 11A1 + 8B1 + 12B2, seen in both Raman and infrared spectra.", "Only a few kinds of bond are examined in naming a mode's motion, so it may also stretch others.", "The lines are at their harmonic, transverse frequencies. Stability away from Γ wasn't calculated. Intensities are areas, averaged over directions and for a mole of the formula as it's written. A relative one has the largest as 100, and is null where symmetry forbids the line. Brackets give the direction of the field that is absorbed. Only the main shares of the kinetic energy are given.", "The values leave out spin–orbit coupling.", "The remaining notes are on the crystal's structure and ground state.", "The gap in r²SCAN+rVV10 is typically 20 to 30% too narrow, by our tests."], "caution": "Some of these results are doubtful; see the notes after them.", "structure": {"cell": {"a": 10.827, "b": 10.739, "c": 6.687}, "sites": [["Sr", "4a", 0, 0, 0], ["Hg", "4b", 0.25, 0.1675, 0.4406], ["Ge", "4b", 0.25, 0.2821, 0.9834], ["Se", "4b", 0.25, 0.0896, 0.8022], ["Se", "4b", 0.25, 0.4357, 0.7379], ["Se", "8c", 0.0755, 0.2709, 0.1973]], "relaxed_in": "r²SCAN+rVV10", "starting_structure": "a measured one from the Crystallography Open Database"}, "values": {"infrared_active_lines": 31, "strongest_line_cm-1": 297, "its_intensity_km_per_mol": 127, "total_intensity_km_per_mol": 1248, "highest_polar_longitudinal_frequency_cm-1": 306, "lines": [{"frequency_cm-1": 21, "symmetry": "B1 (∥ a)", "relative_intensity": 5, "raman_active": true, "kinetic_energy": "Hg 63%, Se 23%"}, {"frequency_cm-1": 26, "symmetry": "A2", "relative_intensity": null, "raman_active": true, "kinetic_energy": "Hg 91%"}, {"frequency_cm-1": 27, "symmetry": "A1 (∥ c)", "relative_intensity": 0, "raman_active": true, "kinetic_energy": "Hg 78%, Se 19%"}, {"frequency_cm-1": 37, "symmetry": "B2 (∥ b)", "relative_intensity": 12, "raman_active": true, "kinetic_energy": "Hg 69%, Se 17%"}, {"frequency_cm-1": 43, "symmetry": "B2 (∥ b)", "relative_intensity": 0, "raman_active": true, "kinetic_energy": "Se 48%, Hg 36%"}, {"frequency_cm-1": 51, "symmetry": "A2", "relative_intensity": null, "raman_active": true, "kinetic_energy": "Sr 62%, Se 37%"}, {"frequency_cm-1": 57, "symmetry": "B1 (∥ a)", "relative_intensity": 4, "raman_active": true, "kinetic_energy": "Sr 58%, Se 41%"}, {"frequency_cm-1": 57, "symmetry": "A1 (∥ c)", "relative_intensity": 3, "raman_active": true, "kinetic_energy": "Se 61%, Ge 20%, Hg 19%"}, {"frequency_cm-1": 73, "symmetry": "A2", "relative_intensity": null, "raman_active": true, "kinetic_energy": "Se 58%, Ge 36%"}, {"frequency_cm-1": 80, "symmetry": "A1 (∥ c)", "relative_intensity": 17, "raman_active": true, "kinetic_energy": "Sr 71%"}, {"frequency_cm-1": 86, "symmetry": "B2 (∥ b)", "relative_intensity": 64, "raman_active": true, "kinetic_energy": "Sr 45%, Se 38%"}, {"frequency_cm-1": 93, "symmetry": "B1 (∥ a)", "relative_intensity": 21, "raman_active": true, "kinetic_energy": "Se 45%, Sr 40%"}, {"frequency_cm-1": 98, "symmetry": "B1 (∥ a)", "relative_intensity": 11, "raman_active": true, "kinetic_energy": "Se 97%"}, {"frequency_cm-1": 103, "symmetry": "A1 (∥ c)", "relative_intensity": 21, "raman_active": true, "kinetic_energy": "Se 62%, Hg 27%"}, {"frequency_cm-1": 104, "symmetry": "A2", "relative_intensity": null, "raman_active": true, "kinetic_energy": "Se 98%"}, {"frequency_cm-1": 104, "symmetry": "B2 (∥ b)", "relative_intensity": 4, "raman_active": true, "kinetic_energy": "Se 44%, Sr 23%, Hg 17%"}, {"frequency_cm-1": 115, "symmetry": "B1 (∥ a)", "relative_intensity": 9, "raman_active": true, "kinetic_energy": "Se 86%"}, {"frequency_cm-1": 115, "symmetry": "A2", "relative_intensity": null, "raman_active": true, "kinetic_energy": "Se 82%"}, {"frequency_cm-1": 124, "symmetry": "A2", "relative_intensity": null, "raman_active": true, "kinetic_energy": "Se 79%, Sr 19%"}, {"frequency_cm-1": 127, "symmetry": "A1 (∥ c)", "relative_intensity": 3, "raman_active": true, "kinetic_energy": "Se 76%"}, {"frequency_cm-1": 127, "symmetry": "B2 (∥ b)", "relative_intensity": 30, "raman_active": true, "kinetic_energy": "Se 76%"}, {"frequency_cm-1": 128, "symmetry": "B1 (∥ a)", "relative_intensity": 16, "raman_active": true, "kinetic_energy": "Se 65%, Sr 35%"}, {"frequency_cm-1": 132, "symmetry": "B2 (∥ b)", "relative_intensity": 32, "raman_active": true, "kinetic_energy": "Se 54%, Sr 40%"}, {"frequency_cm-1": 134, "symmetry": "A2", "relative_intensity": null, "raman_active": true, "kinetic_energy": "Se 95%"}, {"frequency_cm-1": 136, "symmetry": "B2 (∥ b)", "relative_intensity": 24, "raman_active": true, "kinetic_energy": "Se 55%, Sr 31%"}, {"frequency_cm-1": 138, "symmetry": "A1 (∥ c)", "relative_intensity": 42, "raman_active": true, "kinetic_energy": "Se 74%"}, {"frequency_cm-1": 145, "symmetry": "A1 (∥ c)", "relative_intensity": 39, "raman_active": true, "kinetic_energy": "Se 88%"}, {"frequency_cm-1": 148, "symmetry": "B2 (∥ b)", "relative_intensity": 7, "raman_active": true, "kinetic_energy": "Se 67%, Sr 20%"}, {"frequency_cm-1": 160, "symmetry": "B1 (∥ a)", "relative_intensity": 93, "raman_active": true, "kinetic_energy": "Se 54%, Sr 43%"}, {"frequency_cm-1": 195, "symmetry": "A1 (∥ c)", "relative_intensity": 66, "raman_active": true, "kinetic_energy": "Se 84%"}, {"frequency_cm-1": 198, "symmetry": "B2 (∥ b)", "relative_intensity": 22, "raman_active": true, "kinetic_energy": "Se 78%"}, {"frequency_cm-1": 208, "symmetry": "B2 (∥ b)", "relative_intensity": 11, "raman_active": true, "kinetic_energy": "Se 96%"}, {"frequency_cm-1": 209, "symmetry": "A1 (∥ c)", "relative_intensity": 26, "raman_active": true, "kinetic_energy": "Se 94%"}, {"frequency_cm-1": 256, "symmetry": "A1 (∥ c)", "relative_intensity": 72, "raman_active": true, "kinetic_energy": "Ge 56%, Se 43%", "motion": "stretches Ge–Se"}, {"frequency_cm-1": 257, "symmetry": "B2 (∥ b)", "relative_intensity": 66, "raman_active": true, "kinetic_energy": "Ge 56%, Se 43%", "motion": "stretches Ge–Se"}, {"frequency_cm-1": 270, "symmetry": "B1 (∥ a)", "relative_intensity": 85, "raman_active": true, "kinetic_energy": "Ge 57%, Se 43%", "motion": "stretches Ge–Se"}, {"frequency_cm-1": 279, "symmetry": "A2", "relative_intensity": null, "raman_active": true, "kinetic_energy": "Ge 57%, Se 42%", "motion": "stretches Ge–Se"}, {"frequency_cm-1": 297, "symmetry": "A1 (∥ c)", "relative_intensity": 100, "raman_active": true, "kinetic_energy": "Ge 60%, Se 39%", "motion": "stretches Ge–Se"}, {"frequency_cm-1": 297, "symmetry": "B2 (∥ b)", "relative_intensity": 75, "raman_active": true, "kinetic_energy": "Ge 62%, Se 38%", "motion": "stretches Ge–Se"}]}, "ground_state": {"method": "r²SCAN+rVV10", "program": "dft", "energy_above_hull_meV_per_atom": 0, "magnetic_order": "none"}, "notes_on_the_results": {"notes": ["The second strongest line, at 160 cm⁻¹, is 93% as strong as the strongest, so a small error could make them change places.", "The Born charges, as means over directions and each element's atoms, are 2.62 for Sr, 2.51 for Hg, 2.71 for Ge and −1.96 for Se. A line's dipole needn't follow from the mean Born charges, since their principal values run from 1.83 to 3.13 for Hg, from 1.97 to 3.54 for Ge and from −2.71 to −1.44 for Se."]}, "run_times": {"this_property": ["r²SCAN+rVV10 finite-difference Γ-point phonons with their ground state (14 atoms, 75 k-points): 5.5 min on 16 vCPUs (Intel Xeon).", "r²SCAN DFPT permittivity and Born charges with their ground state (14 atoms, 75 k-points, further k-points of its own for the field's response): 64 s on 16 vCPUs (AMD EPYC).", "Together these used 1.8 vCPU-hours."]}}